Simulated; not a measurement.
{"formula": "Rb2KFeF6", "space_group": "Fm-3m", "property": "Bader charges", "method": {"name": "r²SCAN+U (U = 2.5 eV on Fe), with Bader's analysis of the density", "program": "our DFT code", "known_error": "In our tests on over 100 crystals, our DFT code's and VASP's mean charges of an element differed by 0.01 e in the median, and by about 0.3 e at most, in perchlorates, where our DFT code's match a calculation with all the electrons."}, "notes": ["A Bader charge is not an oxidation state: in a salt it's usually smaller, and in an alloy it also counts how the atoms share the space.", "Our own script averages the atoms' charges, and gives any maximum of the density on a bond between two like atoms of a non-metal or metalloid to those atoms.", "The remaining notes are on the crystal's structure and ground state.", "In our tests on five chlorides and bromides, the gap in r²SCAN with a U was up to 1.5 eV too narrow. We have tested no fluoride, whose gap may be several eV too narrow.", "r²SCAN+U can choose the wrong magnetic order, or give one to a crystal that really has none."], "caution": "The crystal's structure or ground state is in some doubt; see the notes after the results.", "structure": {"cell": {"a": 8.872}, "sites": [["Rb", "8c", 0.25, 0.25, 0.25], ["K", "4a", 0, 0, 0], ["Fe", "4b", 0.5, 0.5, 0.5], ["F", "24e", 0.2814, 0, 0]], "relaxed_in": "r²SCAN+U (U = 2.5 eV on Fe)", "starting_structure": "a measured one from the Crystallography Open Database"}, "values": {"mean_charges_e": {"Rb": 0.92, "K": 0.88, "Fe": 2.13, "F": -0.81}, "mean_basin_volumes_Å3": {"Rb": 26.8, "K": 17.3, "Fe": 7.1, "F": 16.1}}, "ground_state": {"method": "r²SCAN+U", "program": "our DFT code", "energy_above_hull_meV_per_atom": 0, "magnetic_order": "ferromagnetic", "kind_of_order_is_decided_in_this_method": false}, "notes_on_the_results": {"notes": ["The remaining notes are on the crystal's structure and ground state.", "The magnetic order is undecided, since the lowest states are too close to rank with confidence.", "The gap depends on the order: in r²SCAN+U and on the same k-points, another state, with opposed spins and no net moment, has a gap that is 0.12 eV wider."]}, "run_times": {"this_property": ["Our DFT code, r²SCAN+U single point with Bader charges (10 atoms, 6×6×6 k-mesh, spin-polarised): 21 s on 4 vCPUs (AMD EPYC)."]}}